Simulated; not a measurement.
{"formula": "K2CN2", "space_group": "C2/m", "property": "dielectric response", "method": {"name": "r²SCAN perturbation theory, at 0 K", "program": "dft", "known_error": "In our tests against measurements, in r²SCAN, electronic permittivities of main-group and closed-shell compounds were typically 4% too high (65 crystals), and static ones under 20 were 4% off (85, mostly measured at room temperature)."}, "notes": ["The indices and the reflectance, at normal incidence, hold well below the gap and above the vibrations, and the polarisability is by Clausius and Mossotti's relation. A single permittivity is a mean over directions, and the single index and the reflectance follow from the mean electronic permittivity. The principal indices are listed lowest first, and the birefringence is their spread.", "Tensors have x along a and y in the plane of a and b, and a Born tensor is that of the atom at its site's listed position, with a row for each direction of the field.", "The listed frequencies are harmonic, at Γ and transverse, with each degenerate set given once. Stability away from Γ wasn't calculated.", "The remaining notes are on the crystal's structure and ground state.", "The gap in r²SCAN is typically 20 to 30% too narrow, by our tests."], "caution": "The crystal's structure or ground state is in some doubt; see the notes after the results.", "structure": {"cell": {"a": 5.784, "b": 5.686, "c": 5.74, "beta": 108.41}, "sites": [["K", "4i", 0.3239, 0, 0.7127], ["C", "2a", 0, 0, 0], ["N", "4i", 0.1606, 0, 0.2021]], "relaxed_in": "r²SCAN", "starting_structure": "a calculated one from the Materials Project"}, "values": {"static_permittivity": 6.39, "electronic_permittivity": 2.62, "ionic_permittivity": 3.77, "refractive_index": 1.62, "principal_refractive_indices": [1.518, 1.544, 1.782], "birefringence": 0.265, "reflectance_below_the_gap": 0.056, "electronic_polarisability_Å3_per_formula_unit": 7.5, "static_permittivity_tensor": [[5.99, 0, 0.82], [0, 5.44, 0], [0.82, 0, 7.75]], "electronic_permittivity_tensor": [[2.54, 0, 0.31], [0, 2.3, 0], [0.31, 0, 3.02]], "born_charges_e": [{"site": "K", "mean": 1.16, "tensor": [[1.15, 0, -0.01], [0, 1.12, 0], [-0.02, 0, 1.2]]}, {"site": "C", "mean": 0.93, "tensor": [[0.54, 0, 1.58], [0, -0.32, 0], [1.53, 0, 2.56]]}, {"site": "N", "mean": -1.62, "tensor": [[-1.42, 0, -0.78], [0, -0.96, 0], [-0.74, 0, -2.48]]}], "infrared_active_frequencies_cm-1": [159, 183, 191, 662, 689, 2013], "permittivity_that_each_adds": [1.53, 1.04, 1.1, 0.01, 0.0, 0.09], "other_optical_frequencies_cm-1": [86, 112, 163, 180, 203, 1271], "highest_polar_longitudinal_frequency_cm-1": 2098}, "ground_state": {"method": "r²SCAN", "program": "dft", "energy_above_hull_meV_per_atom": 0, "magnetic_order": "none"}, "notes_on_the_results": {"notes": ["Of the 3.77 that the ions add to the mean permittivity, 1.53 comes from the vibration at 159 cm⁻¹ (kinetic energy 47% N, 34% K and 20% C), 1.10 from that at 191 cm⁻¹ (53% N, 34% K and 13% C) and 1.04 from that at 183 cm⁻¹ (46% N, 34% K and 20% C). The polar vibrations' mean frequency, weighted by what each adds and taken over inverse squares, is 176 cm⁻¹.", "The lowest optical vibration's kinetic energy is 80% K and 20% N, and the highest one's 70% C and 30% N.", "The structure's symmetry forbids piezoelectricity.", "The remaining notes are on the crystal's structure and ground state.", "Learned potentials relaxed some other structures of this formula and put them higher, and DFT didn't calculate them, so one may still be lower."]}, "run_times": {"this_property": ["r²SCAN DFPT Γ-point phonons, permittivity and Born charges with their ground state (5 atoms, 96 k-points, further k-points of its own for the field's response): 9 s on 16 vCPUs (AMD EPYC)."]}}